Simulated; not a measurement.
{"formula": "Zn3MoN4", "space_group": "Pmn2_1", "property": "surface energy and band edges", "of": {"face": "(0 1 0)", "termination": "Zn2N2, with ZnMoN at 0.90 Å beneath it as cut"}, "method": {"name": "r²SCAN on a slab, with HSE06 for the band edges that are marked so", "program": "dft", "known_error": "In our tests on ten faces, ionisation energies were on average 0.4 eV off in HSE06 and 0.8 in r²SCAN, and up to 1.1 and 1.7 too low (MgO), and seven faces' affinities 0.3 and 0.4 eV off on average, and up to 0.9 and 1.2; the surface energy is untested."}, "notes": ["The band edges are the crystal's own, and leave out the face's states in the gap.", "The cut breaks 11.6 Zn–N (2.02 Å) bonds per nm², for the two new faces together.", "The slab is bare and stoichiometric. A learned potential (PET-OMat) chose its cut and starting positions, from which r²SCAN relaxed it, with its middle held. A reconstruction may have been missed.", "The remaining notes are on the crystal's structure and ground state.", "The gap in r²SCAN is typically 20 to 30% too narrow, by our tests."], "values": {"surface_energy_J_per_m2": 0.98, "ionisation_energy_eV": 5.68, "electron_affinity_eV": 3.22, "ionisation_energy_hse06_eV": 6.13, "electron_affinity_hse06_eV": 2.85, "gap_at_face_eV": 2.29, "filled_surface_states_above_valence_top_eV": 0.17, "tensile_surface_stress_averaged_over_directions_N_per_m": -1.3, "outer_atoms_move_out_from_slab_middle_A": {"N": -0.04, "Zn": -0.31}}, "structure": {"cell": {"a": 6.499, "b": 5.622, "c": 5.297}, "sites": [["Zn", "2a", 0, 0.1669, 0], ["Zn", "4b", 0.2486, 0.3323, 0.4989], ["Mo", "2a", 0, 0.8299, 0.5001], ["N", "2a", 0, 0.1429, 0.6163], ["N", "2a", 0, 0.8289, 0.1505], ["N", "4b", 0.2368, 0.6735, 0.6158]], "relaxed_in": "r²SCAN", "starting_structure": "a calculated one from the Materials Project", "slab": {"atoms": 48, "thickness_A": 16.9, "surface_cell": {"a": 5.3, "b": 6.5, "gamma": 90.0}}}, "ground_state": {"method": "r²SCAN", "program": "dft", "energy_above_hull_meV_per_atom": 0, "magnetic_order": "none"}, "run_times": {"this_property": ["The learned potential PET-OMat, first guess at the structure, which DFT may not use (16 atoms): 14 s on 4 vCPUs (Intel Xeon).", "The learned potential PET-OMat, screening and relaxations of candidate slabs, 3 runs (at most 128 atoms): from 86 s (1 face) to 7.8 min (13 faces) on 16 vCPUs, summing to 11 min.", "r²SCAN relaxation in a fixed cell (32 atoms, 12 k-points, cell with vacuum, 4 steps): 33 s on 4 vCPUs (AMD EPYC).", "r²SCAN relaxation in a fixed cell, 4 runs (cell with vacuum): from 11 s (32 atoms, 9 k-points, 5 steps) to 38 s (80 atoms, 8 k-points, 5 steps) on 16 vCPUs (AMD EPYC), summing to 82 s.", "r²SCAN relaxation in a fixed cell (48 atoms, 8 k-points, cell with vacuum, 5 steps): 4 s on one H100 GPU.", "r²SCAN single point, 8 runs: from 8 s (16 atoms, 80 k-points) to 50 s (32 atoms, 16 k-points, cell with vacuum) on 4 vCPUs, summing to 3.0 min.", "r²SCAN single point, 5 runs (cell with vacuum): from 20 s (48 atoms, 12 k-points) to 36 s (80 atoms, 12 k-points) on 16 vCPUs, summing to 2.0 min.", "r²SCAN single point with band energies, 3 runs (bands at 22 k-points, cell with vacuum): from 28 s (48 atoms, 16 k-points) to 82 s (80 atoms, 12 k-points) on 16 vCPUs (AMD EPYC), summing to 2.5 min.", "r²SCAN single point with band energies, 2 runs (16 atoms, bands at 1 k-point): 6 s (32 k-points) and 7 s (54 k-points) on 4 vCPUs (AMD EPYC).", "HSE06 single point with band energies (16 atoms, 54 k-points, bands at 7 k-points): 31 s on 16 vCPUs (AMD EPYC 9R45).", "HSE06 single point, 3 runs (6 k-points, cell with vacuum): from 2.8 min (32 atoms) to 10 min (48 atoms) on 16 vCPUs, summing to 17 min.", "Together these used 9.5 vCPU-hours and 4 s of an H100.", "These runs were for 3 cuts of its faces together."]}}